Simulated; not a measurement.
{"formula": "CeHf3O8", "space_group": "P-1", "property": "refractive index and optical absorption", "method": {"name": "r²SCAN by independent particles, moved to HSE06's gap, without excitons, local fields, phonons or spin–orbit coupling", "program": "dft", "known_error": "In our tests on 54 crystals with direct gaps over 1.2 eV, it missed the refractive index measured below the gap by 3% on average, while Abbe numbers were about a quarter too high, and absorption near the edge was often only half the measured."}, "notes": ["r²SCAN misplaces the f levels of Ce, so the transitions from or to them are unreliable.", "The onsets share the error of HSE06's gap. In our three tests on gaps that end in an empty f level, HSE06 without spin–orbit coupling lay 0 to 1.1 eV above the measured optical gap.", "Coordinates of k are in the reciprocal axes of the conventional cell.", "The remaining notes are on the crystal's structure and ground state.", "The gap in r²SCAN is typically 20 to 30% too narrow, by our tests."], "caution": "Some of these results are doubtful; see the notes after them.", "structure": {"cell": {"a": 5.239, "b": 5.429, "c": 10.404, "alpha": 89.47, "beta": 88.98, "gamma": 82.34}, "sites": [["Ce", "2i", 0.2369, 0.2131, 0.2633], ["Hf", "2i", 0.2225, 0.7101, 0.4822], ["Hf", "2i", 0.2289, 0.2222, 0.7698], ["Hf", "2i", 0.2333, 0.7095, 0.9865], ["O", "2i", 0.0119, 0.4838, 0.1216], ["O", "2i", 0.0455, 0.9601, 0.1212], ["O", "2i", 0.0505, 0.465, 0.6238], ["O", "2i", 0.065, 0.9808, 0.6203], ["O", "2i", 0.4281, 0.9067, 0.8629], ["O", "2i", 0.4434, 0.8539, 0.3464], ["O", "2i", 0.4483, 0.3687, 0.4094], ["O", "2i", 0.4683, 0.3985, 0.8906]], "relaxed_in": "r²SCAN", "starting_structure": "an ordered model of a disordered alloy, made by putting other elements into a structure from the Materials Project or the Crystallography Open Database and relaxing it with the learned potential PET-OMat"}, "values": {"refractive_index_at_long_wavelengths": 2.12, "electronic_permittivity": 4.52, "refractive_index_at_589_nm": 2.18, "refractive_index_at_589_nm_by_polarisation": {"at 28° from b": 2.14, "at 52° from a": 2.19, "at 44° from c": 2.21}, "birefringence_at_long_wavelengths": 0.061, "birefringence_at_589_nm": 0.067, "abbe_number": 28, "onset_of_direct_absorption_at_1_per_μm_eV": 4.01, "onset_above_band_gap_eV": 0.08, "onset_of_direct_absorption_at_10_per_μm_eV": 4.19, "direct_absorption_at_589_nm_per_μm": 0, "efficiency_of_an_ideal_solar_cell_0.5_μm_thick_by_direct_absorption_percent": 0.0}, "ground_state": {"method": "r²SCAN", "program": "dft", "energy_above_hull_meV_per_atom": 62, "magnetic_order": "none"}, "notes_on_the_results": {"notes": ["Every transition is moved up by 1.54 eV, which makes the least direct gap 3.94 eV, as in HSE06. That is also its band gap, to within 0.02 eV.", "The transition across r²SCAN's least direct gap, at a point near k = (0.36, −0.14, 0), is weak: its Kane energy 2|p|²/m is 0.01 eV, as a mean over polarisations. No transition at that point up to 3.0 eV higher has a mean Kane energy of 1 eV.", "Some polarisation reaches 1 per μm at 3.97 eV, and at 4.07 eV all of them do, a spread of 0.10 eV. The first polarisation lies at 37° from c and the last at 27° from b, 82° apart.", "Up to 11 eV, the mean ε₂, smoothed, has a peak of 2.8 at 4.7 eV.", "Spin–orbit coupling, which is left out, narrows the least direct gap by 0.10 eV, and may move the onsets by as much."]}, "run_times": {"this_property": ["HSE06 single point with band energies (24 atoms, 50 k-points, bands at 8 k-points): 5.8 min on 16 vCPUs (AMD EPYC).", "r²SCAN single point with independent-particle optics, 2 runs (24 atoms, 60 k-points): 23 s (1 k-point for the optics, 88 empty bands) and 8.4 min (120 empty bands) on 16 vCPUs (AMD EPYC).", "Together these used 3.9 vCPU-hours."]}}